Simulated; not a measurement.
{"formula": "CaLaZnAl", "space_group": "F-43m", "property": "optical response and colour of a metal", "method": {"name": "r²SCAN", "program": "dft", "known_error": "In our tests on 21 metals, its reflectance near 633 nm missed the measured one by 4 percentage points in the median, but by 19 to 28 in copper, TiN and AuAl₂, and in an earlier test by 38 in VN."}, "notes": ["The spectrum is that of independent particles, without local fields or spin–orbit coupling. The free electrons' damping isn't calculated, but taken as 0.1 eV. The transitions between bands are smeared by 0.1 eV, and their lifetimes, which would smooth peaks and dips, are left out.", "A reflectance is a flat surface's at normal incidence, and the colour is that of its mirror reflection in daylight. They and ε are means over polarisations. The film is free-standing and has that mean ε, and the sunlight is AM1.5G. The sphere is far smaller than the wavelength, and a value for a range is a mean over photon energy.", "r²SCAN misplaces the f levels of La, so the transitions from or to them are unreliable.", "The lowest plasmon is taken as the first energy at which ε₁ rises through zero with an ε₂ under 2, or under 5 if that zero is sharp. The strongest peak of energy loss can lie far higher. Over 8 eV ε₁ often grazes zero, so the plasmon can be many eV wide, and another zero could have counted. Its energy hasn't been tested against measurement."], "values": {"unscreened_plasma_energy_of_free_electrons_eV": 3.54, "lowest_plasmon_eV": 11.69, "interband_onset_eV": null, "reflectance_percent": {"450 nm": 69, "550 nm": 65, "633 nm": 58, "650 nm": 57}, "permittivity_at_633_nm": {"ε1": 1.0, "ε2": 27}, "interband_ε2": {"0.5 eV": 64, "0.75 eV": 41, "1 eV": 16, "1.25 eV": 14, "1.5 eV": 19, "2 eV": 28, "3 eV": 5.8, "5 eV": 4.1}, "colour_CIELAB": {"L*": 84, "a*": -4, "b*": -4, "C*": 5}, "sunlight_absorbed_by_an_opaque_piece_percent": 40, "daylight_through_a_10_nm_film_percent": 18, "absorption_of_a_small_sphere_in_water_um2_per_um3": {"400 to 700 nm": 18, "700 to 1350 nm": 6.7}, "mean_interband_ε2_from_800_to_2500_nm": 28}, "structure": {"cell": {"a": 7.502}, "sites": [["Ca", "4a", 0, 0, 0], ["La", "4b", 0.5, 0.5, 0.5], ["Zn", "4c", 0.25, 0.25, 0.25], ["Al", "4d", 0.75, 0.75, 0.75]], "relaxed_in": "r²SCAN", "starting_structure": "a calculated one from the Alexandria database"}, "ground_state": {"method": "r²SCAN", "program": "dft", "energy_above_hull_meV_per_atom": 40, "magnetic_order": "none"}, "notes_on_the_results": {"notes": ["The mean ε₁ first rises through zero at 1.25 eV, but with an ε₂ of 15 that is too damped to count as a plasmon. The lowest zero that is sharp, or has little loss, is the plasmon at 11.69 eV.", "Up to 8 eV, the mean ε₂ of the transitions between bands has local peaks of 28 at 2.0 eV, 6.9 at 4.5 eV and 5.3 at 5.8 eV. It is already over 1 at 0.3 eV, the lowest energy that is looked at, so no onset is given. A clear window, in which it stays under 1 just above the plasmon, is looked for only where the plasmon lies under 5 eV.", "Between 0.5 and 5 eV, a small sphere of it in water absorbs with its most prominent peak at 4.84 eV, where its cross-section for each volume is 124 μm² per μm³ and ε is −2.6 + 4.0i. The sphere's plasmon needs ε₁ near −3.5 and a small ε₂."]}, "run_times": {"this_property": ["r²SCAN single point with independent-particle optics (4 atoms, 8×8×8 k-mesh, 66 bands, k·p interpolation between the k-points): 28 s on 4 vCPUs (AMD EPYC)."]}}